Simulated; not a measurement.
{"formula": "SiP", "space_group": "R-3m", "property": "effective masses", "method": {"name": "r²SCAN+rVV10 without spin–orbit coupling or phonons, as the bare bands' conductivity masses, averaged over each edge's carriers at 300 K", "program": "The DFT code and BoltzTraP2 26.3.1", "known_error": "In our tests against HSE06 with spin–orbit coupling, r²SCAN's mean masses were 8% off for the electrons of 12 semiconductors and 13% off for the holes of nine, which were mostly too light."}, "notes": ["A carrier's mass is the harmonic mean over directions.", "The distance to the next band is the least at one k-point, among the states within 0.1 eV of the edge.", "Coordinates of k are in the reciprocal axes of the conventional cell."], "caution": "The crystal's structure or ground state is in some doubt; see the notes after the results.", "structure": {"cell": {"a": 3.527, "c": 22.805}, "sites": [["Si", "6c", 0, 0, 0.0512], ["P", "6c", 0, 0, 0.2388]], "relaxed_in": "r²SCAN+rVV10", "starting_structure": "a calculated one from the Alexandria database"}, "values": {"electron_mass_mₑ": 0.41, "electron_masses_by_direction_mₑ": {"in the ab plane": 0.4, "along c": 0.42}, "electron_density_of_states_mass_mₑ": 1.6, "effective_density_of_conduction_states_at_300_K_per_cm3": 5e+19, "conduction_bottom_at": "near k = (0, 0.47, 0.85)", "distance_to_the_next_conduction_band_eV": 0.06, "hole_mass_mₑ": 0.41, "hole_masses_by_direction_mₑ": {"in the ab plane": 1.4, "along c": 0.17}, "hole_density_of_states_mass_mₑ": 0.78, "effective_density_of_valence_states_at_300_K_per_cm3": 1.7e+19, "valence_top_at": "zone-boundary point k = (0, 0, 1.5)", "distance_to_the_next_valence_band_eV": 1.6}, "ground_state": {"method": "r²SCAN+rVV10", "program": "dft", "energy_above_hull_meV_per_atom": 0, "magnetic_order": "none"}, "notes_on_the_results": {"notes": ["The remaining notes are on the crystal's structure and ground state.", "At its size, the gap in r²SCAN+rVV10 is typically 20 to 40% too narrow, by our tests, and can be under half the real one."]}, "run_times": {"this_property": ["r²SCAN+rVV10 single point with band energies, 7 runs (4 atoms, 338 k-points): from 5 s (bands at 1 k-point) to 18 s (bands at 257 k-points) on 4 vCPUs (AMD EPYC), summing to 65 s.", "BoltzTraP2, band interpolation and Boltzmann transport (4 atoms, 3 bands, 610 irreducible k-points): 36 s on 4 vCPUs (Intel Xeon).", "Together these used 6.7 vCPU-minutes."]}}